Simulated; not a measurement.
{"formula": "LaCo2Al9", "space_group": "I4_1/amd", "property": "optical response and colour of a metal", "method": {"name": "r²SCAN", "program": "dft", "known_error": "In our tests on 21 metals, its reflectance near 633 nm missed the measured one by 4 percentage points in the median, but by 19 to 28 in copper, TiN and AuAl₂, and in an earlier test by 38 in VN."}, "notes": ["The spectrum is that of independent particles, without local fields or spin–orbit coupling. The free electrons' damping isn't calculated, but taken as 0.1 eV. The transitions between bands are smeared by 0.1 eV, and their lifetimes, which would smooth peaks and dips, are left out.", "A reflectance is a flat surface's at normal incidence, and the colour is that of its mirror reflection in daylight. They and ε are means over polarisations. The film is free-standing and has that mean ε, and the sunlight is AM1.5G. The sphere is far smaller than the wavelength, and a value for a range is a mean over photon energy. The dip is the lowest clear local minimum from 390 to 750 nm, and its place is only rough.", "r²SCAN misplaces the f levels of La, so the transitions from or to them are unreliable.", "The lowest plasmon is taken as the first energy at which ε₁ rises through zero with an ε₂ under 2, or under 5 if that zero is sharp. The strongest peak of energy loss can lie far higher. Over 8 eV ε₁ often grazes zero, so the plasmon can be many eV wide, and another zero could have counted. Its energy hasn't been tested against measurement.", "The remaining notes are on the crystal's structure and ground state.", "r²SCAN puts the magnetic metals Cr, Fe and Co too low in energy beside many of their compounds, so one that has been made can seem unstable, most of all where that element is among its competing phases."], "structure": {"origin_choice": 2, "cell": {"a": 10.519, "c": 6.892}, "sites": [["La", "4a", 0, 0.75, 0.125], ["Co", "8d", 0, 0, 0.5], ["Al", "4b", 0, 0.25, 0.375], ["Al", "32i", 0.1231, 0.0511, 0.1943]], "relaxed_in": "r²SCAN", "starting_structure": "a calculated one from the Alexandria database"}, "values": {"unscreened_plasma_energy_of_free_electrons_eV": 2.37, "least_unscreened_plasma_energy_over_polarisations_eV": 1.74, "polarisation_of_plasmon_and_onset": "along c", "lowest_plasmon_eV": 15.69, "interband_onset_eV": null, "reflectance_percent": {"450 nm": 55, "550 nm": 59, "633 nm": 60, "650 nm": 60}, "permittivity_at_633_nm": {"ε1": -0.91, "ε2": 29}, "dip_in_reflectance": {"wavelength_nm": 420, "reflectance_percent": 54}, "interband_ε2": {"0.5 eV": 90, "0.75 eV": 54, "1 eV": 46, "1.25 eV": 38, "1.5 eV": 32, "2 eV": 28, "3 eV": 19, "5 eV": 9.1}, "plasmonic_quality_−ε1/ε2_at_633_nm": 0.03, "colour_CIELAB": {"L*": 81, "a*": 0, "b*": 4, "C*": 4}, "sunlight_absorbed_by_an_opaque_piece_percent": 39, "daylight_through_a_10_nm_film_percent": 17, "width_of_hyperbolic_range_eV": 0.0, "absorption_of_a_small_sphere_in_water_um2_per_um3": {"400 to 700 nm": 12, "700 to 1350 nm": 3.9}, "mean_interband_ε2_from_800_to_2500_nm": 49}, "ground_state": {"method": "r²SCAN", "program": "dft", "energy_above_hull_meV_per_atom": 31, "magnetic_order": "none"}, "notes_on_the_results": {"notes": ["The free electrons' plasma energy is 2.37 eV (1.7 across c and 3.3 along c). The plasmon is given for light polarised along c, where the crystal conducts best. That polarisation's ε₁ first rises through zero at 1.58 eV, but with an ε₂ of 28 that is too damped to count as a plasmon. The lowest zero that is sharp, or has little loss, is the plasmon at 15.69 eV.", "For light polarised along c, the ε₂ of the transitions between bands is already over 1 at 0.3 eV, the lowest energy that is looked at, so no onset is given. A clear window, in which it stays under 1 just above the plasmon, is looked for only where the plasmon lies under 5 eV.", "At 633 nm, by axis, ε is 1.1 + 30i across c and −4.9 + 27i along c. Depending on the polarisation, it reflects 59% across c and 62% along c, a contrast of 3 points.", "The absorption of a small sphere of it in water has no strong, clear peak between 0.5 and 5 eV, but rises to 52 μm² per μm³ by 5 eV. The sphere's plasmon needs ε₁ near −3.5 and a small ε₂.", "From 0.3 eV, the lowest energy that is looked at, to 1.57 eV, ε₁ is negative for one polarisation and positive for another, and that is the widest of several such stretches. But to count as hyperbolic it has to be larger in size than ε₂ in both, and no such range is 0.05 eV wide. Within that stretch it comes nearest at 0.84 eV, where ε is 18 + 50i across c and −27 + 61i along c.", "The remaining notes are on the crystal's structure and ground state.", "The crystal lies 31 meV per atom above another structure of this formula, one from Alexandria in space group P6/mmm."]}, "run_times": {"this_property": ["r²SCAN single point with independent-particle optics (24 atoms, 160 k-points, 80-point k-mesh for the optics, 231 bands, k·p interpolation between the k-points): 80 s on 4 vCPUs (AMD EPYC)."]}}